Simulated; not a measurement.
{"material": "amorphous Si₀.₈Hf₀.₂O₁.₇₁N₀.₁₉ on 3C-SiC", "family": "amorphous insulators on silicon, germanium and other cubic channels", "design": {"channel": "3C-SiC", "host": "Si", "guest": "Hf", "share": 0.2, "nitrogen": 0.1}, "what": "one periodic stack of amorphous Si₀.₈Hf₀.₂O₁.₇₁N₀.₁₉ and 3C-SiC(001), with two interfaces", "formula": "Hf6C60N8O68Si94", "method": "A stack is periodic, with two abrupt interfaces on 3C-SiC(001), and has no native oxide, interlayer, hydrogen or fixed charge. Both of the channel's faces end in Si. The insulator has just enough extra anions to take the electrons of the faces' cut bonds. The insulator was melted and quenched between the faces by the learned potential PET-MAD, with every mass set to 25 u, under restraints that keep the channel whole, its back bonds free of anions, the anions apart and the film unpolarised. Then r²SCAN relaxed it for up to about eight steps at one k-point, with the channel's inner planes held, and lined up the two sides by the potentials at their atoms. The insulator's edges are medians over 6 cells of the glass alone, which PET-MAD quenched and r²SCAN relaxed. They are from PBE0 with 1/ε∞ of exact exchange, in one snapshot of PET-MAD's zero-point and 300 K vibrations. The channel's edges are HSE06's at r²SCAN's lattice, with the valence edge raised as spin–orbit coupling raises r²SCAN's. The code is our DFT code, but for the channel's lattice and spin–orbit shift and the glass's ε∞, which are VASP's.", "check_against_measurements": {"summary": "This method failed its check, against internal photoemission from one group on 12 channels and photoemission from seven groups on silicon. Between channels, a change in the insulator's conduction edge over the channel's valence edge was 0.68 eV off (root mean square), where 0.5 was allowed and predicting no change gives 0.70. A change of insulator was 0.69 eV off for electrons, against 0.64, and 0.87 for holes, against 0.92. Without silica, both were about twice as far off as predicting no change. Against internal photoemission, the conduction edges of insulators other than silica lay 0.5 eV too low on silicon, on average, and 0.5 eV too high on germanium. Barriers for holes were 0.7 eV too high on average, and Al₂O₃'s and HfO₂'s on silicon 0.9 to 2.3 eV too high. Nine of the alloy channels weren't compared, SiGe among them. The channel's gap, which the barrier for electrons subtracts, is unchecked, as are the density, the permittivity and the bonds.", "properties": {}}, "caveats": ["The potential feels no long-range field, and it sets where the ions near the interface end up, and so the interface's dipole. Melting eight pairs again in r²SCAN moved their mean barriers by up to 0.7 eV, and the standard errors leave that out.", "A stack has a gap if r²SCAN gives it over 0.3 eV at its one k-point. The others are averaged in, and the mean is unsound if they are the majority.", "By our own rule, a cell is partly crystallised if its cations' strongest Bragg peak is over half a perfect crystal's. Glassy ones have 0.15 to 0.4 of it, and some lie between.", "The hybrid's gaps of these glasses can miss those of real films by about 2 eV either way. Silica's is 9.9 eV against a measured 8.9 (Afanas'ev and Stesmans, 2000)."], "against_photoemission": "This very pair wasn't compared. In the check's SiO₂ on 3C-SiC, the insulator's conduction edge over the channel's valence edge is within 0.1 eV of one group's measured value, and the barrier for holes is 1.09 eV above what follows from that group's gap of the insulator. Nitrogen moves the valence edge, and this design may miss by another amount.", "this_stack": {"electron_barrier_ev": 3.754, "hole_barrier_ev": 1.578, "r2scan_gap_at_one_k_point_ev": 0.076}, "mean_of_all_stacks": {"electron_barrier_ev": 3.14, "hole_barrier_ev": 2.196, "percent_with_a_gap": 80.0}, "partly_crystallised": false, "strongest_bragg_peak_of_the_cations": 0.236, "mean_atom_of_the_channel_faces": {"bonds_to_insulator_anions": 1.9, "bonds_to_insulator_cations": 0.0, "bonds_along_the_face": 0.0, "share_with_under_four_bonds": 0.1}, "largest_force_left_ev_angstrom": 0.077, "quench_ps": 13.8, "structure_from_learned_potential": {"lattice_angstrom": [[8.708, 4.354, 0.0], [-4.354, 8.708, 0.0], [0.0, 0.0, 30.762]], "sites_fractional": [["Si", 0.9652, 0.9984, 0.4293], ["Si", 0.3359, 0.1096, 0.4286], ["Si", 0.1955, 0.4002, 0.4253], ["Si", 0.4808, 0.4963, 0.4238], ["Si", 0.4113, 0.8034, 0.4226], ["Si", 0.6885, 0.895, 0.4227], ["Si", 0.6176, 0.2082, 0.4242], ["Si", 0.903, 0.3021, 0.4265], ["Si", 0.767, 0.5786, 0.426], ["Si", 0.1273, 0.7197, 0.4324], ["C", 0.2521, 0.2472, 0.3922], ["C", 0.356, 0.9561, 0.3908], ["C", 0.447, 0.6497, 0.3882], ["C", 0.5502, 0.352, 0.389], ["C", 0.6527, 0.0515, 0.3888], ["C", 0.7464, 0.7411, 0.3911], ["C", 0.8434, 0.4456, 0.3896], ["C", 0.9454, 0.1491, 0.3911], ["C", 0.051, 0.8556, 0.3951], ["C", 0.1456, 0.5579, 0.3936], ["Si", 0.1002, 0.197, 0.3557], ["Si", 0.2003, 0.9046, 0.3559], ["Si", 0.2959, 0.6015, 0.3542], ["Si", 0.3999, 0.2989, 0.3541], ["Si", 0.5022, 0.0027, 0.3534], ["Si", 0.5982, 0.697, 0.3533], ["Si", 0.6979, 0.3991, 0.3529], ["Si", 0.8008, 0.1003, 0.3534], ["Si", 0.9008, 0.7971, 0.3561], ["Si", 0.9969, 0.5031, 0.3557], ["C", 0.15, 0.05, 0.3185], ["C", 0.45, 0.15, 0.3185], ["C", 0.35, 0.45, 0.3185], ["C", 0.65, 0.55, 0.3185], ["C", 0.55, 0.85, 0.3185], ["C", 0.85, 0.95, 0.3185], ["C", 0.75, 0.25, 0.3185], ["C", 0.05, 0.35, 0.3185], ["C", 0.95, 0.65, 0.3185], ["C", 0.25, 0.75, 0.3185], ["Si", 0.0, 0.0, 0.2831], ["Si", 0.3, 0.1, 0.2831], ["Si", 0.2, 0.4, 0.2831], ["Si", 0.5, 0.5, 0.2831], ["Si", 0.4, 0.8, 0.2831], ["Si", 0.7, 0.9, 0.2831], ["Si", 0.6, 0.2, 0.2831], ["Si", 0.9, 0.3, 0.2831], ["Si", 0.8, 0.6, 0.2831], ["Si", 0.1, 0.7, 0.2831], ["C", 0.25, 0.25, 0.2477], ["C", 0.35, 0.95, 0.2477], ["C", 0.45, 0.65, 0.2477], ["C", 0.55, 0.35, 0.2477], ["C", 0.65, 0.05, 0.2477], ["C", 0.75, 0.75, 0.2477], ["C", 0.85, 0.45, 0.2477], ["C", 0.95, 0.15, 0.2477], ["C", 0.05, 0.85, 0.2477], ["C", 0.15, 0.55, 0.2477], ["Si", 0.1, 0.2, 0.2123], ["Si", 0.2, 0.9, 0.2123], ["Si", 0.3, 0.6, 0.2123], ["Si", 0.4, 0.3, 0.2123], ["Si", 0.5, 1.0, 0.2123], ["Si", 0.6, 0.7, 0.2123], ["Si", 0.7, 0.4, 0.2123], ["Si", 0.8, 0.1, 0.2123], ["Si", 0.9, 0.8, 0.2123], ["Si", 1.0, 0.5, 0.2123], ["C", 0.15, 0.05, 0.1769], ["C", 0.45, 0.15, 0.1769], ["C", 0.35, 0.45, 0.1769], ["C", 0.65, 0.55, 0.1769], ["C", 0.55, 0.85, 0.1769], ["C", 0.85, 0.95, 0.1769], ["C", 0.75, 0.25, 0.1769], ["C", 0.05, 0.35, 0.1769], ["C", 0.95, 0.65, 0.1769], ["C", 0.25, 0.75, 0.1769], ["Si", 0.0, 0.0, 0.1415], ["Si", 0.3, 0.1, 0.1415], ["Si", 0.2, 0.4, 0.1415], ["Si", 0.5, 0.5, 0.1415], ["Si", 0.4, 0.8, 0.1415], ["Si", 0.7, 0.9, 0.1415], ["Si", 0.6, 0.2, 0.1415], ["Si", 0.9, 0.3, 0.1415], ["Si", 0.8, 0.6, 0.1415], ["Si", 0.1, 0.7, 0.1415], ["C", 0.25, 0.25, 0.1062], ["C", 0.35, 0.95, 0.1062], ["C", 0.45, 0.65, 0.1062], ["C", 0.55, 0.35, 0.1062], ["C", 0.65, 0.05, 0.1062], ["C", 0.75, 0.75, 0.1062], ["C", 0.85, 0.45, 0.1062], ["C", 0.95, 0.15, 0.1062], ["C", 0.05, 0.85, 0.1062], ["C", 0.15, 0.55, 0.1062], ["Si", 0.0997, 0.1986, 0.0711], ["Si", 0.1998, 0.899, 0.0732], ["Si", 0.2995, 0.6017, 0.0717], ["Si", 0.4021, 0.3041, 0.07], ["Si", 0.4994, 0.0048, 0.0731], ["Si", 0.5983, 0.7005, 0.0712], ["Si", 0.6986, 0.3994, 0.068], ["Si", 0.8, 0.0989, 0.0718], ["Si", 0.9011, 0.7948, 0.0725], ["Si", 0.9964, 0.4955, 0.0697], ["C", 0.1527, 0.0449, 0.0385], ["C", 0.4533, 0.1512, 0.0362], ["C", 0.3501, 0.4558, 0.0352], ["C", 0.6453, 0.5527, 0.0318], ["C", 0.5485, 0.8575, 0.0401], ["C", 0.8539, 0.9452, 0.0398], ["C", 0.7474, 0.2432, 0.0331], ["C", 0.0441, 0.344, 0.0335], ["C", 0.9461, 0.6461, 0.0353], ["C", 0.2457, 0.7529, 0.0381], ["Si", 0.0081, 0.9777, 0.0057], ["Si", 0.3013, 0.097, 0.0037], ["Si", 0.2, 0.3975, 0.0021], ["Si", 0.48, 0.5406, 0.9975], ["Si", 0.3906, 0.8318, 0.006], ["Si", 0.7009, 0.9004, 0.0077], ["Si", 0.6003, 0.1748, 0.9972], ["Si", 0.9056, 0.2575, 0.998], ["Si", 0.7922, 0.6225, 0.9979], ["Si", 0.1019, 0.6924, 0.0031], ["O", 0.4223, 0.0485, 0.8365], ["Si", 0.5142, 0.352, 0.9166], ["O", 0.0213, 0.2686, 0.772], ["Hf", 0.7705, 0.2516, 0.6498], ["N", 0.4717, 0.9451, 0.683], ["O", 0.4401, 0.6947, 0.9802], ["O", 0.2727, 0.7916, 0.5685], ["Si", 0.3122, 0.3708, 0.6132], ["O", 0.9332, 0.0895, 0.6359], ["O", 0.9629, 0.536, 0.793], ["Si", 0.2738, 0.0677, 0.8097], ["O", 0.8436, 0.8089, 0.8013], ["O", 0.4277, 0.3044, 0.582], ["N", 0.1478, 0.7284, 0.7858], ["O", 0.7301, 0.6409, 0.8573], ["O", 0.0547, 0.8382, 0.9789], ["O", 0.1926, 0.4569, 0.751], ["Si", 0.5179, 0.1659, 0.5744], ["N", 0.6133, 0.5488, 0.4557], ["Si", 0.529, 0.8116, 0.6526], ["Hf", 0.0257, 0.2034, 0.5851], ["Hf", 0.258, 0.9931, 0.6909], ["O", 0.7937, 0.7356, 0.522], ["N", 0.9063, 0.3593, 0.6109], ["O", 0.2806, 0.7586, 0.4521], ["Si", 0.1433, 0.1091, 0.5053], ["N", 0.7575, 0.2579, 0.459], ["Si", 0.8643, 0.2236, 0.7609], ["Si", 0.9007, 0.9672, 0.6705], ["O", 0.4738, 0.471, 0.951], ["Si", 0.9323, 0.6558, 0.506], ["Si", 0.3376, 0.3823, 0.8333], ["O", 0.8625, 0.0661, 0.7766], ["O", 0.051, 0.3494, 0.4499], ["O", 0.5751, 0.8399, 0.8199], ["Si", 0.512, 0.5483, 0.7699], ["Hf", 0.6407, 0.6021, 0.5189], ["O", 0.2166, 0.9794, 0.629], ["O", 0.4825, 0.6314, 0.5543], ["O", 0.4808, 0.1631, 0.45], ["O", 0.1395, 0.012, 0.5502], ["N", 0.3356, 0.9458, 0.7707], ["O", 0.3394, 0.4483, 0.4513], ["O", 0.3967, 0.3272, 0.8815], ["O", 0.5579, 0.2059, 0.6969], ["O", 0.5937, 0.0319, 0.7596], ["Si", 0.4957, 0.9635, 0.7957], ["O", 0.2355, 0.7983, 0.707], ["O", 0.5976, 0.1928, 0.5284], ["O", 0.2715, 0.5233, 0.5956], ["O", 0.0547, 0.7315, 0.4809], ["O", 0.9155, 0.4272, 0.8784], ["Si", 0.8157, 0.4247, 0.9181], ["O", 0.4073, 0.7131, 0.6356], ["O", 0.7427, 0.4249, 0.5397], ["N", 0.2045, 0.4966, 0.8381], ["O", 0.9676, 0.1127, 0.9792], ["O", 0.7587, 0.306, 0.7925], ["O", 0.8222, 0.9362, 0.4509], ["O", 0.6307, 0.1524, 0.6121], ["Si", 0.3571, 0.6624, 0.5877], ["O", 0.6592, 0.0301, 0.9789], ["Si", 0.285, 0.7791, 0.7563], ["O", 0.7431, 0.7703, 0.9794], ["O", 0.3762, 0.3861, 0.6619], ["O", 0.7772, 0.6083, 0.6013], ["O", 0.8469, 0.3037, 0.9524], ["Si", 0.8635, 0.4842, 0.5782], ["O", 0.2497, 0.2472, 0.9805], ["O", 0.6501, 0.4149, 0.6571], ["O", 0.1833, 0.2726, 0.6187], ["O", 0.2731, 0.0702, 0.4757], ["O", 0.8676, 0.1839, 0.5405], ["Si", 0.127, 0.5556, 0.7909], ["O", 0.8258, 0.5504, 0.9529], ["O", 0.87, 0.5597, 0.4675], ["O", 0.2226, 0.1782, 0.7201], ["O", 0.6343, 0.8428, 0.6107], ["O", 0.5377, 0.2295, 0.9523], ["O", 0.5498, 0.8495, 0.4511], ["O", 0.7457, 0.0099, 0.6882], ["Si", 0.7499, 0.7398, 0.6321], ["O", 0.9783, 0.5604, 0.5471], ["O", 0.6636, 0.392, 0.8977], ["O", 0.1512, 0.5468, 0.9789], ["Hf", 0.8092, 0.4726, 0.8243], ["O", 0.6661, 0.6092, 0.7806], ["O", 0.4113, 0.0346, 0.5715], ["Si", 0.5215, 0.3676, 0.6852], ["Si", 0.7455, 0.254, 0.5156], ["O", 0.8386, 0.2554, 0.7105], ["O", 0.0139, 0.9577, 0.7098], ["Si", 0.5915, 0.0455, 0.7066], ["O", 0.1212, 0.0126, 0.8201], ["O", 0.1334, 0.2533, 0.529], ["O", 0.5124, 0.4432, 0.7312], ["O", 0.4717, 0.4636, 0.8139], ["O", 0.0212, 0.0581, 0.4744], ["O", 0.4169, 0.6801, 0.7619], ["O", 0.8896, 0.8171, 0.647], ["Hf", 0.9931, 0.9157, 0.7777], ["Si", 0.1771, 0.2899, 0.7564], ["N", 0.2751, 0.2459, 0.8029], ["Si", 0.2674, 0.9535, 0.5797], ["Si", 0.7038, 0.7368, 0.8158], ["O", 0.6514, 0.7151, 0.6756]]}, "structure_after_r2scan": {"lattice_angstrom": [[8.708, 4.354, 0.0], [-4.354, 8.708, 0.0], [0.0, 0.0, 30.762]], "sites_fractional": [["Si", 0.9705, 0.9991, 0.4272], ["Si", 0.3367, 0.1071, 0.4263], ["Si", 0.1982, 0.4005, 0.4233], ["Si", 0.4851, 0.4974, 0.4223], ["Si", 0.4136, 0.8038, 0.4205], ["Si", 0.6919, 0.8959, 0.4207], ["Si", 0.6191, 0.2084, 0.4229], ["Si", 0.9044, 0.3025, 0.4244], ["Si", 0.7705, 0.5805, 0.424], ["Si", 0.1287, 0.7198, 0.4298], ["C", 0.2532, 0.2464, 0.391], ["C", 0.3573, 0.9556, 0.3889], ["C", 0.4496, 0.6496, 0.3868], ["C", 0.5523, 0.3524, 0.3879], ["C", 0.6539, 0.0521, 0.3876], ["C", 0.7483, 0.7418, 0.3896], ["C", 0.8448, 0.4463, 0.3881], ["C", 0.9475, 0.1494, 0.3897], ["C", 0.0525, 0.8557, 0.3933], ["C", 0.1468, 0.5582, 0.3922], ["Si", 0.1009, 0.1974, 0.3551], ["Si", 0.2014, 0.9042, 0.3552], ["Si", 0.2972, 0.6017, 0.3538], ["Si", 0.4012, 0.2989, 0.3539], ["Si", 0.5034, 0.0032, 0.3528], ["Si", 0.5998, 0.6973, 0.3527], ["Si", 0.6991, 0.3996, 0.3524], ["Si", 0.8021, 0.1005, 0.353], ["Si", 0.902, 0.7978, 0.3555], ["Si", 0.9979, 0.5031, 0.3551], ["C", 0.15, 0.05, 0.3185], ["C", 0.45, 0.15, 0.3185], ["C", 0.35, 0.45, 0.3185], ["C", 0.65, 0.55, 0.3185], ["C", 0.55, 0.85, 0.3185], ["C", 0.85, 0.95, 0.3185], ["C", 0.75, 0.25, 0.3185], ["C", 0.05, 0.35, 0.3185], ["C", 0.95, 0.65, 0.3185], ["C", 0.25, 0.75, 0.3185], ["Si", 0.0, 0.0, 0.2831], ["Si", 0.3, 0.1, 0.2831], ["Si", 0.2, 0.4, 0.2831], ["Si", 0.5, 0.5, 0.2831], ["Si", 0.4, 0.8, 0.2831], ["Si", 0.7, 0.9, 0.2831], ["Si", 0.6, 0.2, 0.2831], ["Si", 0.9, 0.3, 0.2831], ["Si", 0.8, 0.6, 0.2831], ["Si", 0.1, 0.7, 0.2831], ["C", 0.25, 0.25, 0.2477], ["C", 0.35, 0.95, 0.2477], ["C", 0.45, 0.65, 0.2477], ["C", 0.55, 0.35, 0.2477], ["C", 0.65, 0.05, 0.2477], ["C", 0.75, 0.75, 0.2477], ["C", 0.85, 0.45, 0.2477], ["C", 0.95, 0.15, 0.2477], ["C", 0.05, 0.85, 0.2477], ["C", 0.15, 0.55, 0.2477], ["Si", 0.1, 0.2, 0.2123], ["Si", 0.2, 0.9, 0.2123], ["Si", 0.3, 0.6, 0.2123], ["Si", 0.4, 0.3, 0.2123], ["Si", 0.5, 1.0, 0.2123], ["Si", 0.6, 0.7, 0.2123], ["Si", 0.7, 0.4, 0.2123], ["Si", 0.8, 0.1, 0.2123], ["Si", 0.9, 0.8, 0.2123], ["Si", 1.0, 0.5, 0.2123], ["C", 0.15, 0.05, 0.1769], ["C", 0.45, 0.15, 0.1769], ["C", 0.35, 0.45, 0.1769], ["C", 0.65, 0.55, 0.1769], ["C", 0.55, 0.85, 0.1769], ["C", 0.85, 0.95, 0.1769], ["C", 0.75, 0.25, 0.1769], ["C", 0.05, 0.35, 0.1769], ["C", 0.95, 0.65, 0.1769], ["C", 0.25, 0.75, 0.1769], ["Si", 0.0, 0.0, 0.1415], ["Si", 0.3, 0.1, 0.1415], ["Si", 0.2, 0.4, 0.1415], ["Si", 0.5, 0.5, 0.1415], ["Si", 0.4, 0.8, 0.1415], ["Si", 0.7, 0.9, 0.1415], ["Si", 0.6, 0.2, 0.1415], ["Si", 0.9, 0.3, 0.1415], ["Si", 0.8, 0.6, 0.1415], ["Si", 0.1, 0.7, 0.1415], ["C", 0.25, 0.25, 0.1062], ["C", 0.35, 0.95, 0.1062], ["C", 0.45, 0.65, 0.1062], ["C", 0.55, 0.35, 0.1062], ["C", 0.65, 0.05, 0.1062], ["C", 0.75, 0.75, 0.1062], ["C", 0.85, 0.45, 0.1062], ["C", 0.95, 0.15, 0.1062], ["C", 0.05, 0.85, 0.1062], ["C", 0.15, 0.55, 0.1062], ["Si", 0.1, 0.1983, 0.0708], ["Si", 0.1999, 0.8992, 0.0726], ["Si", 0.3, 0.6012, 0.071], ["Si", 0.4024, 0.3041, 0.0694], ["Si", 0.4995, 0.0046, 0.0724], ["Si", 0.5987, 0.7, 0.0708], ["Si", 0.6993, 0.3991, 0.0676], ["Si", 0.8004, 0.098, 0.0713], ["Si", 0.9009, 0.7951, 0.072], ["Si", 0.9966, 0.4958, 0.0694], ["C", 0.1529, 0.0453, 0.0374], ["C", 0.4534, 0.152, 0.0346], ["C", 0.3512, 0.4559, 0.0335], ["C", 0.6466, 0.5531, 0.0307], ["C", 0.5481, 0.8564, 0.0391], ["C", 0.8536, 0.9445, 0.0387], ["C", 0.7491, 0.2428, 0.0323], ["C", 0.0457, 0.3435, 0.033], ["C", 0.9465, 0.6465, 0.0345], ["C", 0.246, 0.7524, 0.0373], ["Si", 0.0075, 0.977, 0.0044], ["Si", 0.2987, 0.1024, 0.0023], ["Si", 0.1993, 0.3992, 0.0007], ["Si", 0.4833, 0.5402, 0.996], ["Si", 0.392, 0.8262, 0.005], ["Si", 0.7008, 0.9, 0.0063], ["Si", 0.6038, 0.1741, 0.9964], ["Si", 0.9086, 0.2565, 0.9978], ["Si", 0.794, 0.6242, 0.997], ["Si", 0.1014, 0.693, 0.0019], ["O", 0.4496, 0.057, 0.8335], ["Si", 0.5352, 0.3571, 0.9153], ["O", 0.0465, 0.2689, 0.7685], ["Hf", 0.7865, 0.2523, 0.6476], ["N", 0.4928, 0.9514, 0.6798], ["O", 0.4377, 0.6925, 0.9773], ["O", 0.286, 0.7943, 0.5667], ["Si", 0.3279, 0.3744, 0.6116], ["O", 0.9516, 0.0903, 0.632], ["O", 0.9837, 0.5351, 0.7909], ["Si", 0.2996, 0.0729, 0.8078], ["O", 0.8682, 0.8105, 0.7934], ["O", 0.442, 0.3089, 0.5792], ["N", 0.1736, 0.7277, 0.7825], ["O", 0.7603, 0.6521, 0.854], ["O", 0.0554, 0.838, 0.9769], ["O", 0.2115, 0.4613, 0.7466], ["Si", 0.5308, 0.1691, 0.5722], ["N", 0.6188, 0.5499, 0.4539], ["Si", 0.548, 0.815, 0.6506], ["Hf", 0.0406, 0.2075, 0.582], ["Hf", 0.28, 0.9974, 0.6892], ["O", 0.7989, 0.7396, 0.5182], ["N", 0.9192, 0.3605, 0.6072], ["O", 0.2824, 0.757, 0.4485], ["Si", 0.1523, 0.1021, 0.5034], ["N", 0.7602, 0.2589, 0.4565], ["Si", 0.8868, 0.2322, 0.7585], ["Si", 0.9209, 0.9703, 0.6674], ["O", 0.4903, 0.4764, 0.948], ["Si", 0.9379, 0.6596, 0.5035], ["Si", 0.364, 0.3857, 0.831], ["O", 0.8827, 0.0723, 0.7727], ["O", 0.0529, 0.3502, 0.4465], ["O", 0.6027, 0.8448, 0.8153], ["Si", 0.5386, 0.5538, 0.7671], ["Hf", 0.6487, 0.6038, 0.5171], ["O", 0.2364, 0.9834, 0.6277], ["O", 0.4899, 0.6334, 0.5515], ["O", 0.4802, 0.1635, 0.4471], ["O", 0.1503, 0.0087, 0.5487], ["N", 0.3611, 0.9499, 0.7684], ["O", 0.3425, 0.4487, 0.4481], ["O", 0.4226, 0.3313, 0.8779], ["O", 0.5801, 0.2108, 0.6927], ["O", 0.6157, 0.0414, 0.7568], ["Si", 0.5217, 0.9699, 0.7934], ["O", 0.2557, 0.8023, 0.7055], ["O", 0.6069, 0.1931, 0.5253], ["O", 0.2843, 0.5264, 0.5939], ["O", 0.0585, 0.7364, 0.4783], ["O", 0.9369, 0.4309, 0.8789], ["Si", 0.8321, 0.4294, 0.9182], ["O", 0.4257, 0.7175, 0.6335], ["O", 0.7525, 0.4265, 0.5364], ["N", 0.227, 0.4953, 0.8332], ["O", 0.9668, 0.1112, 0.9771], ["O", 0.7836, 0.3152, 0.7903], ["O", 0.8268, 0.9376, 0.4477], ["O", 0.6484, 0.1557, 0.6082], ["Si", 0.3698, 0.6657, 0.5867], ["O", 0.6579, 0.0283, 0.9769], ["Si", 0.3117, 0.7827, 0.7543], ["O", 0.7419, 0.7704, 0.9774], ["O", 0.3953, 0.3897, 0.6597], ["O", 0.7896, 0.6135, 0.5975], ["O", 0.8579, 0.3081, 0.9514], ["Si", 0.8736, 0.4862, 0.5755], ["O", 0.25, 0.2507, 0.9773], ["O", 0.6673, 0.4181, 0.6521], ["O", 0.1992, 0.2752, 0.6152], ["O", 0.277, 0.0572, 0.4725], ["O", 0.8822, 0.1879, 0.5366], ["Si", 0.1466, 0.556, 0.7873], ["O", 0.8332, 0.558, 0.9508], ["O", 0.8788, 0.5653, 0.464], ["O", 0.2484, 0.1846, 0.7166], ["O", 0.6516, 0.8454, 0.6082], ["O", 0.5562, 0.2341, 0.9496], ["O", 0.5525, 0.8499, 0.4481], ["O", 0.7659, 0.0169, 0.6844], ["Si", 0.7675, 0.7428, 0.6298], ["O", 0.9861, 0.5606, 0.5432], ["O", 0.6831, 0.399, 0.8938], ["O", 0.1499, 0.5475, 0.9769], ["Hf", 0.8324, 0.4756, 0.8258], ["O", 0.6921, 0.6129, 0.7774], ["O", 0.4228, 0.0389, 0.5677], ["Si", 0.5421, 0.3735, 0.6823], ["Si", 0.7554, 0.2555, 0.5135], ["O", 0.8605, 0.2625, 0.708], ["O", 0.0345, 0.9616, 0.7066], ["Si", 0.6123, 0.0511, 0.7041], ["O", 0.1466, 0.0195, 0.8168], ["O", 0.1477, 0.2496, 0.5251], ["O", 0.5383, 0.4482, 0.7283], ["O", 0.4929, 0.4712, 0.8105], ["O", 0.0283, 0.058, 0.4721], ["O", 0.4448, 0.6851, 0.7566], ["O", 0.9082, 0.8207, 0.6434], ["Hf", 0.0151, 0.9269, 0.7746], ["Si", 0.2011, 0.2947, 0.7531], ["N", 0.3014, 0.2516, 0.799], ["Si", 0.2816, 0.9561, 0.5782], ["Si", 0.7314, 0.7417, 0.8118], ["O", 0.6703, 0.718, 0.6733]]}, "definitions": "The barrier for holes is the channel's valence edge less the insulator's, and that for electrons is the insulator's conduction edge less the channel's. By our own rule, the glass's valence edge passes over one filled level for every 20 anions, which in oxides usually puts it 0.2 to 0.7 eV under the highest, and with nitrogen can put it further. Its conduction edge passes over up to as many empty levels that are spread over fewer than ten atoms.", "run_times": ["r²SCAN and HSE06 on the channel's crystal in our DFT code (8 atoms): 9 s on 16 vCPUs (AMD EPYC).", "melt, quench and vibrations of the glass with PET-MAD, 6 runs (116 atoms): 3,209 to 3,481 s each on 4 vCPUs (AMD EPYC).", "r²SCAN relaxation of the glass in our DFT code, 6 runs (116 atoms): 228 to 942 s each on 16 vCPUs (AMD EPYC, Intel Xeon).", "levels of the glass in our DFT code, once with HSE06 and twice with dielectric-dependent PBE0, 6 runs (116 atoms): 462 to 1,252 s each on 16 vCPUs (AMD EPYC, Intel Xeon).", "melt and quench of the insulator on the channel with PET-MAD, 10 runs (236 atoms): 994 to 2,784 s each on 16 vCPUs (AMD EPYC).", "r²SCAN relaxation of the stack in our DFT code, 10 runs (236 atoms): 103 to 239 s each on 16 vCPUs (AMD EPYC, Intel Xeon)."]}